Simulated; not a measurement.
{"formula": "BaIn2CrF8", "space_group": "P-1", "property": "orbital make-up of the electronic states", "method": {"name": "r²SCAN+U (U = 1 eV on Cr), with Löwdin's projections of the states", "program": "our DFT code", "known_error": "In our tests on eleven compounds of Cr to Ni, VASP's U, which acts on other orbitals than our DFT code's, gave the d states 1 to 9 points more of the valence edge, in one made the lowest empty state another band's, and moved the d states' centre up by up to 0.4 eV and the anion's p down by up to 0.6 in the five where those were compared, while another choice of orbitals often changes a share by 10 to 60% of itself."}, "notes": ["Our DFT code projects the states on free atoms' orbitals, made orthogonal by Löwdin's method, and our own script averages over energy, so counts and shares are approximate.", "A shell's centre is the mean energy of the middle 80% of its filled states, over all its element's atoms, and its marks are the means around their 10% and 90% points. Its count includes its share of the bonds, so a formally empty shell has one too.", "What a shell has below the lowest energy that is counted, as in the 2s bands of N, O and F, is left out, so its count can be short.", "Energies are from the valence-band top, and states are counted down to −12 eV, or −17 for Ba 5p and In 5s. A shell may have gaps between its marks, so its centre is a mean and needn't be a level. Weight in a distant band can pull a mark far out, and the centre too.", "The U lowers the filled states of the shell that it acts on and raises the empty ones, so these figures depend on its size.", "The shares of the highest filled and the lowest empty state are means over any states that are degenerate with them. Those within 0.3 eV can differ, since a flatter band nearby can outweigh that state.", "The rest of the states lies in shells that aren't named, such as most elements' outer s, or in no orbital, as between the atoms. Most metals' empty p shells aren't projected on, so their neighbours' counts and shares take in part of that weight.", "The empty d shell of Ba is projected on for the shares, and not for the counts.", "The d shell of Ba is wide enough to take in part of the neighbours' states, so its weight in the filled states can be too high.", "These states are calculated without spin–orbit coupling, which would split Ba 5p and In 5p.", "The remaining notes are on the crystal's structure and ground state.", "In our tests on five chlorides and bromides, the gap in r²SCAN with a U was up to 1.5 eV too narrow. We have tested no fluoride, whose gap may be several eV too narrow.", "r²SCAN+U can choose the wrong magnetic order, or give one to a crystal that really has none."], "caution": "The crystal's structure or ground state is in some doubt; see the notes after the results.", "values": {"filled_shells": {"Ba 5p": {"electrons_per_atom": 5.9, "centre_eV": -11.53, "lower_mark_eV": -11.6, "upper_mark_eV": -10.5}, "In 5s": {"electrons_per_atom": 0.8, "centre_eV": -4.31, "lower_mark_eV": -7.4, "upper_mark_eV": -0.6}, "In 5p": {"electrons_per_atom": 0.8, "centre_eV": -4.04, "lower_mark_eV": -6.3, "upper_mark_eV": -0.7}, "Cr 3d": {"electrons_per_atom": 4.3, "centre_eV": -0.96, "lower_mark_eV": -5.3, "upper_mark_eV": -0.1}, "F 2p": {"electrons_per_atom": 5.6, "centre_eV": -4.51, "lower_mark_eV": -6.0, "upper_mark_eV": -3.6}}, "shares_within_0.3_eV_of_the_valence_band_top_percent": {"Cr 3d": 83, "F 2p": 9, "In 5s": 1, "In 5p": 1, "the rest": 6}, "shares_within_0.3_eV_of_the_conduction_band_bottom_percent": {"In 5s": 49, "F 2p": 13, "In 5p": 11, "Cr 3d": 11, "the rest": 17}, "shares_of_the_highest_filled_state_percent": {"Cr 3d": 80, "F 2p": 9, "In 5s": 3, "In 5p": 1, "the rest": 7}, "shares_of_the_lowest_empty_state_percent": {"In 5s": 53, "F 2p": 12, "In 5p": 11, "the rest": 24}, "other_spins_edge_below_the_valence_band_top_eV": 0.48, "other_spins_edge_above_the_conduction_band_bottom_eV": 0.03, "top_and_bottom_have_opposite_spins": false}, "structure": {"cell": {"a": 6.334, "b": 4.317, "c": 7.589, "alpha": 80.39, "beta": 77.21, "gamma": 74.98}, "sites": [["Ba", "1a", 0, 0, 0], ["In", "2i", 0.4315, 0.4305, 0.6804], ["Cr", "1b", 0, 0, 0.5], ["F", "2i", 0.0678, 0.6041, 0.6665], ["F", "2i", 0.2221, 0.836, 0.2864], ["F", "2i", 0.3468, -0.0366, 0.7217], ["F", "2i", 0.2861, 0.4117, 0.9516]], "relaxed_in": "r²SCAN+U (U = 1 eV on Cr)", "starting_structure": "a calculated one from the Alexandria database"}, "ground_state": {"method": "r²SCAN+U", "program": "our DFT code", "energy_above_hull_meV_per_atom": 82, "magnetic_order": "ferromagnetic", "kind_of_order_is_decided_in_this_method": false}, "notes_on_the_results": {"notes": ["The highest energy at which Ba 5p holds most of the states is −11.37 eV, and the next band begins 3.70 eV above that.", "The remaining notes are on the crystal's structure and ground state.", "The crystal's relaxation moved far from the starting structure.", "The magnetic order is undecided, since the lowest states are too close to rank with confidence.", "The gap depends on the order: in r²SCAN+U and on the same k-points, another state, with opposed spins and no net moment, has a gap that is 0.05 eV wider.", "The electrons with a U may settle in several states, and this is the lowest that a search found in this cell."]}, "run_times": {"this_property": ["Our DFT code, r²SCAN+U single point with density of states, 2 runs (12 atoms, 96 k-points, 1,008-point k-mesh for the density of states, spin-polarised): 67 to 72 s each on 16 vCPUs (AMD EPYC).", "Of these, the runs added for the analysis of the shells (methods run: r²SCAN+U) used 18 vCPU-minutes.", "Of these, the runs added for the analysis of the band edges (methods run: r²SCAN+U) used 19 vCPU-minutes.", "A calculation may also rest on runs that weren't added for it."]}}